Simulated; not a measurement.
{"material": "Os(0001) on YF₃(010) (β-YF₃ structure)", "family": "metal films on oxides and halides", "design": {"metal": "Os(0001)", "substrate": "YF3(010)"}, "interface": "Os(0001) on YF₃(010) (β-YF₃ structure)", "metal_structure": "hcp", "model": "A clean film on a clean face, at 0 K. It is strained to a common cell with at least six of its atoms to a layer, and never to a smaller one or a multiple of that, even where the two lattices match, so it usually meets the face at many different sites. The work of adhesion is the work to part them, or twice the metal's surface energy if that is less. The contact angle follows from it by the Young–Dupré equation.", "method": "r²SCAN+rVV10 with PAW at 450 eV, in the DFT code. The learned potential PET-MAD searched for the face's reconstruction and the film's placing, and DFT relaxed the lowest that it found, with the ceramic's lower half held and the film's outer layers rigid. There is no dipole correction. Each material's crystal and surface energy, and an insulator's band edges, were calculated once beforehand, and aren't among this design's timed runs.", "check_against_measurements": {"summary": "The work of adhesion was compared with published wetting, mostly read at second hand (Harding 1970, Ogino 1973, Li 1992, Gladkikh 2015, and others). Nearly all is of liquid drops, whose works were divided by 0.78, the median ratio of the liquids' measured tensions to the calculated surface energies. On 46 pairs, changes were 0.73 J/m² off, against 0.84 for predicting none, but changes of substrate alone were no better than predicting none, and Fe, Co and Ni on silica came out about 1 J/m² too low. So the least change is supported only for a change of metal. A single contact angle, fitted to all pairs, does better, at 0.60. Pairs that reacted in the laboratory were left out, though some are allowed here, such as Ti on MgO. The angle was not scored, and the height and the barrier are unchecked. Three pairs that were found later, on Y₂O₃ and BaTiO₃, were missed by 0.4 to 0.6 J/m², and leave those figures nearly as they are. Only 16 of the listed crystals were compared, so the rest are unchecked, as are films of Sb, Bi and compounds.", "properties": {"work of adhesion": {"bar": "missed, with an error in a change of 0.73 J/m² where at most 0.45 was allowed, and 73% of signs right where 80% were needed", "least_change_taken_as_resolved": "0.8 J/m²"}}, "failed": {"a work of adhesion's change between two substrates": "an error in a change of 0.68 J/m², against a bar of 0.45 and 0.60 for predicting no change"}}, "known_limit": "The work to part is the strained film's, while the metal's surface energy is the unstrained one. The contact angle, the cap on the work of adhesion and any interface energy therefore mix the two, and may be biased where the strain changes the film's area by over 5%, as it does in this cell. The size of that bias wasn't calculated.", "work_of_adhesion_J_per_m2": 0.51, "work_to_part_J_per_m2": 0.51, "work_to_part_before_sides_relax_J_per_m2": 0.75, "work_to_part_by_PET_MAD_J_per_m2": 0.27, "given_back_as_sides_relax_J_per_m2": {"film": 0.03, "ceramic": 0.21}, "contact_angle_degrees": 149, "metal_surface_energy_J_per_m2": 3.64, "ceramic_surface_energy_mean_of_both_faces_J_per_m2": 0.81, "first_layer_above_highest_ceramic_atom_angstrom": 2.19, "first_layer_to_nearest_ceramic_atom": {"Os–F": {"least_angstrom": 2.25, "mean_angstrom": 2.78, "film_atoms": 16, "film_atoms_near_the_least": 7, "near_means_within_angstrom": 0.35}, "Os–Y": {"least_angstrom": 3.47, "mean_angstrom": 3.81, "film_atoms": 16, "film_atoms_near_the_least": 7, "near_means_within_angstrom": 0.35}}, "in_the_top_angstrom_of_a_cell_of_the_bare_face": "2 F", "area_angstrom2": 110.7, "film_principal_strains": [0.0671, 0.0039], "angle_as_laid_between_film_shortest_in_plane_bond_and_face_shortest_repeat_degrees": 16.3, "k_mesh": [3, 2, 1], "electron_barrier_with_HSE06_edges_eV": 4.05, "ceramic_HSE06_gap_on_its_mesh_eV": 10.32, "barrier_range_over_the_middle_atoms_eV": 0.21, "barrier_definition": "The bulk's HSE06 conduction edge, lined up on the electrostatic potential at the slab's middle atoms, less the slab's r²SCAN+rVV10 Fermi level. The range is the span of those atoms' line-ups. That span is between single sites of a thin, relaxed slab, and isn't the mean's error. In 173 test designs the innermost atoms alone moved the mean by at most about 0.25 eV.", "bulk_HSE06_and_r2SCAN_edges_seconds_on_16_CPUs": 31, "crystals": ["YF₃ is indexed in Pnma, with a = 6.364 Å, b = 6.838 Å, c = 4.347 Å, as DFT relaxed it. It started from the Crystallography Open Database's entry 4124705, which PET-MAD relaxed first."], "structure_relaxed_by_PET_MAD": {"cell_angstrom": [[4.347, 6.364, 0.0], [-13.041, 6.364, 0.0], [0.0, 0.0, 32.562]], "elements": ["F", "F", "F", "F", "F", "F", "F", "F", "Y", "Y", "Y", "Y", "Y", "Y", "Y", "Y", "F", "F", "F", "F", "F", "F", "F", "F", "F", "F", "F", "F", "F", "F", "F", "F", "F", "F", "F", "F", "F", "F", "F", "F", "Y", "Y", "Y", "Y", "Y", "Y", "Y", "Y", "F", "F", "F", "F", "F", "F", "F", "F", "F", "F", "F", "F", "F", "F", "F", "F", "F", "F", "F", "F", "F", "F", "F", "F", "Y", "Y", "Y", "Y", "Y", "Y", "Y", "Y", "F", "F", "F", "F", "F", "F", "F", "F", "F", "F", "F", "F", "F", "F", "F", "F", "F", "F", "F", "F", "F", "F", "F", "F", "Y", "Y", "Y", "Y", "Y", "Y", "Y", "Y", "F", "F", "F", "F", "F", "F", "F", "F", "F", "F", "F", "F", "F", "F", "F", "F", "Os", "Os", "Os", "Os", "Os", "Os", "Os", "Os", "Os", "Os", "Os", "Os", "Os", "Os", "Os", "Os", "Os", "Os", "Os", "Os", "Os", "Os", "Os", "Os", "Os", "Os", "Os", "Os", "Os", "Os", "Os", "Os", "Os", "Os", "Os", "Os", "Os", "Os", "Os", "Os", "Os", "Os", "Os", "Os", "Os", "Os", "Os", "Os", "Os", "Os", "Os", "Os", "Os", "Os", "Os", "Os", "Os", "Os", "Os", "Os", "Os", "Os", "Os", "Os"], "positions_angstrom": [[-4.954, 7.376, 5.5], [-0.607, 7.376, 5.5], [-9.301, 7.376, 5.5], [-0.607, 1.011, 5.5], [-5.917, 10.558, 5.5], [-5.917, 4.194, 5.5], [2.777, 4.194, 5.5], [-1.57, 4.194, 5.5], [-9.043, 5.563, 6.757], [-4.697, 5.563, 6.757], [-9.043, 11.927, 6.757], [-0.35, 5.563, 6.757], [-6.174, 8.745, 6.757], [-1.827, 8.745, 6.757], [-10.521, 8.745, 6.757], [-1.827, 2.38, 6.757], [-8.242, 9.683, 6.714], [-3.895, 9.683, 6.714], [0.452, 3.318, 6.714], [-3.895, 3.318, 6.714], [-6.976, 6.5, 6.714], [-2.629, 6.5, 6.714], [-11.323, 6.5, 6.714], [1.718, 6.5, 6.714], [-5.964, 10.6, 8.074], [-5.964, 4.236, 8.074], [2.73, 4.236, 8.074], [-1.617, 4.236, 8.074], [-4.906, 7.418, 8.074], [-0.559, 7.418, 8.074], [-9.253, 7.418, 8.074], [-0.559, 1.054, 8.074], [-7.05, 8.503, 8.891], [-2.703, 8.503, 8.891], [-11.397, 8.503, 8.891], [-2.703, 2.139, 8.891], [-8.167, 11.685, 8.892], [-8.167, 5.321, 8.892], [0.527, 5.321, 8.892], [-3.82, 5.321, 8.892], [-8.412, 7.196, 10.19], [-4.065, 7.196, 10.19], [0.281, 0.831, 10.19], [0.281, 7.196, 10.19], [-6.803, 10.378, 10.19], [-6.803, 4.013, 10.19], [1.89, 4.013, 10.19], [-2.456, 4.013, 10.19], [-4.725, 9.407, 10.198], [-4.725, 3.042, 10.198], [-9.072, 9.407, 10.198], [-0.378, 3.042, 10.198], [-10.491, 6.225, 10.198], [-6.144, 6.225, 10.198], [2.55, 6.225, 10.198], [-1.797, 6.225, 10.198], [-8.18, 11.672, 11.468], [-8.18, 5.308, 11.468], [0.514, 5.308, 11.468], [-3.833, 5.308, 11.468], [-7.034, 8.49, 11.468], [-2.687, 8.49, 11.468], [-11.381, 8.49, 11.468], [-2.687, 2.126, 11.468], [-4.849, 7.41, 12.395], [-0.505, 7.412, 12.385], [-9.194, 7.403, 12.39], [-0.508, 1.045, 12.377], [-6.008, 10.582, 12.388], [-6.026, 4.235, 12.4], [2.666, 4.216, 12.382], [-1.668, 4.23, 12.374], [-8.95, 5.495, 13.622], [-4.602, 5.515, 13.631], [-8.972, 11.862, 13.611], [-0.271, 5.508, 13.619], [-6.27, 8.69, 13.628], [-1.904, 8.693, 13.63], [-10.626, 8.662, 13.615], [-1.922, 2.33, 13.614], [-8.328, 9.659, 13.641], [-3.966, 9.657, 13.682], [0.357, 3.294, 13.673], [-3.983, 3.307, 13.635], [-6.885, 6.474, 13.665], [-2.549, 6.496, 13.667], [-11.251, 6.462, 13.636], [1.8, 6.47, 13.659], [-5.992, 10.578, 14.981], [-5.947, 4.192, 14.998], [2.693, 4.154, 14.947], [-1.696, 4.238, 14.938], [-4.886, 7.401, 14.987], [-0.513, 7.399, 14.969], [-9.253, 7.352, 14.971], [-0.544, 1.029, 14.938], [-7.12, 8.49, 15.776], [-2.683, 8.481, 15.853], [-11.423, 8.4, 15.821], [-2.733, 2.151, 15.78], [-8.168, 11.658, 15.797], [-8.119, 5.288, 15.801], [0.508, 5.272, 15.784], [-3.809, 5.333, 15.857], [-8.431, 7.14, 17.084], [-4.081, 7.229, 17.104], [0.154, 0.817, 17.077], [0.36, 7.14, 17.076], [-6.85, 10.358, 17.089], [-6.765, 4.005, 17.111], [1.847, 3.932, 17.028], [-2.45, 4.015, 17.093], [-4.781, 9.391, 17.15], [-4.651, 3.053, 17.284], [-9.178, 9.322, 17.2], [-0.414, 3.108, 17.024], [-10.518, 6.213, 17.252], [-6.106, 6.194, 17.208], [2.521, 6.153, 16.975], [-1.658, 6.194, 17.173], [-8.382, 11.676, 18.303], [-8.24, 5.207, 18.302], [0.687, 5.244, 18.389], [-3.674, 5.467, 18.385], [-7.056, 8.464, 18.252], [-2.661, 8.553, 18.384], [-11.67, 8.512, 18.394], [-2.44, 1.954, 18.246], [-6.222, 12.841, 20.74], [-6.981, 10.127, 20.725], [-3.542, 13.675, 20.755], [-8.051, 14.913, 20.666], [-8.917, 12.029, 20.667], [-5.363, 15.668, 20.726], [-10.856, 14.132, 20.662], [-11.702, 11.278, 20.687], [-12.785, 16.035, 20.741], [-13.519, 13.347, 20.721], [-10.069, 16.808, 20.738], [-14.623, 18.082, 20.724], [-15.483, 15.221, 20.672], [-11.93, 18.795, 20.687], [-17.339, 17.321, 20.679], [-18.222, 14.383, 20.736], [-6.548, 14.49, 22.763], [-7.386, 11.684, 22.766], [-3.826, 15.297, 22.787], [-8.458, 16.454, 22.757], [-9.263, 13.689, 22.707], [-10.104, 10.909, 22.742], [-11.186, 15.651, 22.77], [-11.968, 12.909, 22.748], [-13.069, 17.669, 22.772], [-13.918, 14.868, 22.768], [-10.353, 18.467, 22.761], [-14.987, 19.638, 22.797], [-15.79, 16.862, 22.741], [-16.616, 14.058, 22.743], [-4.661, 12.474, 22.773], [-18.477, 16.093, 22.757], [-6.21, 12.885, 24.907], [-7.025, 10.101, 24.907], [-3.493, 13.681, 24.907], [-8.111, 14.874, 24.907], [-8.926, 12.09, 24.907], [-5.395, 15.67, 24.907], [-10.828, 14.078, 24.907], [-11.643, 11.294, 24.907], [-12.73, 16.067, 24.907], [-13.545, 13.283, 24.907], [-10.013, 16.863, 24.907], [-14.632, 18.056, 24.907], [-15.447, 15.272, 24.907], [-11.915, 18.852, 24.907], [-17.348, 17.261, 24.907], [-18.164, 14.476, 24.907], [-6.572, 14.476, 27.062], [-7.387, 11.692, 27.062], [-3.855, 15.272, 27.062], [-8.474, 16.465, 27.062], [-9.289, 13.681, 27.062], [-10.104, 10.896, 27.062], [-11.19, 15.67, 27.062], [-12.006, 12.885, 27.062], [-13.092, 17.658, 27.062], [-13.907, 14.874, 27.062], [-10.375, 18.454, 27.062], [-14.994, 19.647, 27.062], [-15.809, 16.863, 27.062], [-16.624, 14.078, 27.062], [-4.67, 12.488, 27.062], [-18.526, 16.067, 27.062]]}, "structure_relaxed_by_DFT": {"cell_angstrom": [[4.347, 6.364, 0.0], [-13.041, 6.364, 0.0], [0.0, 0.0, 32.562]], "elements": ["F", "F", "F", "F", "F", "F", "F", "F", "Y", "Y", "Y", "Y", "Y", "Y", "Y", "Y", "F", "F", "F", "F", "F", "F", "F", "F", "F", "F", "F", "F", "F", "F", "F", "F", "F", "F", "F", "F", "F", "F", "F", "F", "Y", "Y", "Y", "Y", "Y", "Y", "Y", "Y", "F", "F", "F", "F", "F", "F", "F", "F", "F", "F", "F", "F", "F", "F", "F", "F", "F", "F", "F", "F", "F", "F", "F", "F", "Y", "Y", "Y", "Y", "Y", "Y", "Y", "Y", "F", "F", "F", "F", "F", "F", "F", "F", "F", "F", "F", "F", "F", "F", "F", "F", "F", "F", "F", "F", "F", "F", "F", "F", "Y", "Y", "Y", "Y", "Y", "Y", "Y", "Y", "F", "F", "F", "F", "F", "F", "F", "F", "F", "F", "F", "F", "F", "F", "F", "F", "Os", "Os", "Os", "Os", "Os", "Os", "Os", "Os", "Os", "Os", "Os", "Os", "Os", "Os", "Os", "Os", "Os", "Os", "Os", "Os", "Os", "Os", "Os", "Os", "Os", "Os", "Os", "Os", "Os", "Os", "Os", "Os", "Os", "Os", "Os", "Os", "Os", "Os", "Os", "Os", "Os", "Os", "Os", "Os", "Os", "Os", "Os", "Os", "Os", "Os", "Os", "Os", "Os", "Os", "Os", "Os", "Os", "Os", "Os", "Os", "Os", "Os", "Os", "Os"], "positions_angstrom": [[-4.954, 7.376, 5.5], [-0.607, 7.376, 5.5], [-9.301, 7.376, 5.5], [-0.607, 1.011, 5.5], [-5.917, 10.558, 5.5], [-5.917, 4.194, 5.5], [2.777, 4.194, 5.5], [-1.57, 4.194, 5.5], [-9.043, 5.563, 6.757], [-4.697, 5.563, 6.757], [-9.043, 11.927, 6.757], [-0.35, 5.563, 6.757], [-6.174, 8.745, 6.757], [-1.827, 8.745, 6.757], [-10.521, 8.745, 6.757], [-1.827, 2.38, 6.757], [-8.242, 9.683, 6.714], [-3.895, 9.683, 6.714], [0.452, 3.318, 6.714], [-3.895, 3.318, 6.714], [-6.976, 6.5, 6.714], [-2.629, 6.5, 6.714], [-11.323, 6.5, 6.714], [1.718, 6.5, 6.714], [-5.964, 10.6, 8.074], [-5.964, 4.236, 8.074], [2.73, 4.236, 8.074], [-1.617, 4.236, 8.074], [-4.906, 7.418, 8.074], [-0.559, 7.418, 8.074], [-9.253, 7.418, 8.074], [-0.559, 1.054, 8.074], [-7.05, 8.503, 8.891], [-2.703, 8.503, 8.891], [-11.397, 8.503, 8.891], [-2.703, 2.139, 8.891], [-8.167, 11.685, 8.892], [-8.167, 5.321, 8.892], [0.527, 5.321, 8.892], [-3.82, 5.321, 8.892], [-8.412, 7.196, 10.19], [-4.065, 7.196, 10.19], [0.281, 0.831, 10.19], [0.281, 7.196, 10.19], [-6.803, 10.378, 10.19], [-6.803, 4.013, 10.19], [1.89, 4.013, 10.19], [-2.456, 4.013, 10.19], [-4.725, 9.407, 10.198], [-4.725, 3.042, 10.198], [-9.072, 9.407, 10.198], [-0.378, 3.042, 10.198], [-10.491, 6.225, 10.198], [-6.144, 6.225, 10.198], [2.55, 6.225, 10.198], [-1.797, 6.225, 10.198], [-8.18, 11.672, 11.468], [-8.18, 5.308, 11.468], [0.514, 5.308, 11.468], [-3.833, 5.308, 11.468], [-7.034, 8.49, 11.468], [-2.687, 8.49, 11.468], [-11.381, 8.49, 11.468], [-2.687, 2.126, 11.468], [-4.86, 7.416, 12.348], [-0.509, 7.425, 12.34], [-9.202, 7.407, 12.343], [-0.518, 1.055, 12.321], [-6.006, 10.59, 12.336], [-6.016, 4.243, 12.356], [2.669, 4.228, 12.33], [-1.661, 4.247, 12.321], [-8.975, 5.505, 13.61], [-4.61, 5.536, 13.622], [-8.986, 11.881, 13.595], [-0.287, 5.539, 13.614], [-6.276, 8.714, 13.615], [-1.889, 8.71, 13.612], [-10.617, 8.669, 13.587], [-1.911, 2.368, 13.595], [-8.338, 9.675, 13.57], [-3.964, 9.674, 13.633], [0.362, 3.317, 13.618], [-3.974, 3.329, 13.587], [-6.898, 6.482, 13.615], [-2.553, 6.523, 13.612], [-11.264, 6.475, 13.576], [1.801, 6.494, 13.614], [-6.027, 10.604, 14.919], [-5.932, 4.192, 14.941], [2.701, 4.146, 14.865], [-1.714, 4.273, 14.861], [-4.911, 7.423, 14.91], [-0.491, 7.442, 14.917], [-9.272, 7.355, 14.916], [-0.526, 1.073, 14.839], [-7.156, 8.501, 15.679], [-2.707, 8.463, 15.771], [-11.422, 8.388, 15.754], [-2.683, 2.175, 15.749], [-8.196, 11.685, 15.754], [-8.128, 5.277, 15.718], [0.51, 5.273, 15.704], [-3.794, 5.384, 15.81], [-8.461, 7.1, 17.037], [-4.202, 7.287, 17.049], [0.033, 0.89, 16.997], [0.415, 7.146, 17.05], [-6.9, 10.363, 17.087], [-6.764, 3.975, 17.032], [1.874, 3.917, 16.931], [-2.412, 4.071, 17.088], [-4.809, 9.432, 17.001], [-4.575, 3.063, 17.216], [-9.144, 9.342, 17.128], [-0.385, 3.185, 16.88], [-10.541, 6.187, 17.182], [-6.126, 6.128, 17.06], [2.508, 6.11, 16.73], [-1.531, 6.139, 17.069], [-8.543, 11.812, 18.257], [-8.258, 5.129, 18.212], [0.864, 5.23, 18.343], [-3.596, 5.613, 18.3], [-6.979, 8.336, 18.076], [-2.68, 8.54, 18.27], [-11.746, 8.528, 18.312], [-2.133, 1.769, 18.131], [-6.152, 12.869, 20.554], [-6.889, 10.171, 20.549], [-3.462, 13.737, 20.57], [-7.987, 14.945, 20.516], [-8.826, 12.057, 20.505], [-5.292, 15.672, 20.55], [-10.794, 14.19, 20.499], [-11.679, 11.314, 20.523], [-12.731, 16.047, 20.553], [-13.455, 13.395, 20.542], [-10.018, 16.86, 20.543], [-14.542, 18.147, 20.55], [-15.408, 15.245, 20.513], [-11.864, 18.836, 20.531], [-17.278, 17.361, 20.517], [-18.196, 14.426, 20.563], [-6.493, 14.513, 22.577], [-7.329, 11.71, 22.58], [-3.77, 15.332, 22.589], [-8.418, 16.484, 22.568], [-9.2, 13.719, 22.528], [-10.043, 10.938, 22.544], [-11.124, 15.7, 22.569], [-11.927, 12.932, 22.559], [-13.021, 17.689, 22.58], [-13.859, 14.891, 22.579], [-10.286, 18.489, 22.572], [-14.928, 19.666, 22.608], [-15.724, 16.901, 22.552], [-16.562, 14.104, 22.563], [-4.608, 12.519, 22.569], [-18.433, 16.111, 22.573], [-6.159, 12.916, 24.667], [-6.974, 10.131, 24.667], [-3.442, 13.711, 24.667], [-8.061, 14.904, 24.667], [-8.876, 12.12, 24.667], [-5.344, 15.7, 24.667], [-10.778, 14.109, 24.667], [-11.593, 11.324, 24.667], [-12.679, 16.098, 24.667], [-13.494, 13.313, 24.667], [-9.963, 16.893, 24.667], [-14.581, 18.086, 24.667], [-15.396, 15.302, 24.667], [-11.864, 18.882, 24.667], [-17.298, 17.291, 24.667], [-18.113, 14.507, 24.667], [-6.521, 14.507, 26.822], [-7.336, 11.722, 26.822], [-3.805, 15.302, 26.822], [-8.423, 16.496, 26.822], [-9.238, 13.711, 26.822], [-10.053, 10.927, 26.822], [-11.14, 15.7, 26.822], [-11.955, 12.916, 26.822], [-13.042, 17.689, 26.822], [-13.857, 14.904, 26.822], [-10.325, 18.484, 26.822], [-14.943, 19.678, 26.822], [-15.758, 16.893, 26.822], [-16.573, 14.109, 26.822], [-4.62, 12.518, 26.822], [-18.475, 16.098, 26.822]]}, "run_times": ["search of a film's placings with PET-MAD (192 atoms): 280 s on 16 vCPUs (AMD EPYC).", "r²SCAN+rVV10 relaxation of a slab, 5 runs (64 to 192 atoms): 45 to 1,447 s each on 16 vCPUs (AMD EPYC, Intel Xeon).", "r²SCAN+rVV10 levels of a slab (192 atoms): 129 s on 16 vCPUs (AMD EPYC)."]}